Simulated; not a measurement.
{"formula": "CsTl2Br2Cl", "space_group": "I4/mmm", "property": "relaxed structure and formation energy", "method": {"name": "r²SCAN+rVV10", "program": "our DFT code"}, "notes": ["A learned potential took the relaxation's first steps, and DFT finished it. No distortion of lower symmetry was looked for, except any that an order of spins or orbitals brings, so the crystal may be unstable against one.", "The values with spin–orbit coupling rest on a further run, with no atom moved. All the others leave it out. In our tests on six compounds, our DFT code and VASP differed by 0.01 eV per atom on average in the coupling's effect on the formation energy.", "The hull is built from a list of measured and predicted phases of these elements, in the same method. Most of those were relaxed by a learned potential and then loosely by DFT, which in a few left the potential's cell as it was.", "Without spin–orbit coupling, which lowers free atoms of Tl, Pb, Bi and Po, the cohesive energy is too high.", "The formation energy is relative to bcc Cs, hcp Tl, solid Br₂ and Cl₂ molecules.", "Our list of phases has no other structure of this formula, so none was compared.", "Without spin–orbit coupling, the gap in r²SCAN+rVV10 of a halide of Tl or Pb is typically about 10% too narrow.", "With spin–orbit coupling a gap in r²SCAN+rVV10 is usually too narrow, so it needn't be nearer the real one than the gap without."], "values": {"formation_energy_eV_per_atom": -1.371, "energy_above_hull_meV_per_atom": 46, "cohesive_energy_eV_per_atom": 3.0, "band_gap_eV": 3.07, "gap_is_direct": false, "least_direct_gap_eV": 3.09, "density_g_per_cm3": 5.41, "volume_Å3_per_atom": 37.69, "magnetic_order": "none", "formation_energy_with_spin_orbit_eV_per_atom": -1.313, "band_gap_with_spin_orbit_eV": 2.77, "least_direct_gap_with_spin_orbit_eV": 2.77, "dimensions_of_bonding": 3, "is_polar": false, "nearest_neighbours_Å": {"Tl–Br": 3.22, "Tl–Cl": 3.31, "Cs–Cl": 3.35}, "neighbours": {"Cs": "4 Cl at 3.35 Å and 2 Br at 3.55 Å [CsCl₄Br₂ octahedron]", "Tl": "5 Br (1 at 3.22 and 4 at 3.36 Å) and 1 Cl at 3.31 Å [TlBr₅Cl octahedron, angles 86 to 94°]", "Br": "5 Tl (1 at 3.22 and 4 at 3.36 Å) and 1 Cs at 3.55 Å", "Cl": "2 Tl at 3.31 Å and 4 Cs at 3.35 Å"}, "lowest_mixture_of_other_formulas": [{"formula": "TlBr", "space_group": "Pm-3m", "share_of_atoms": 0.667, "formation_energy_eV_per_atom": -0.954, "structure_is_from": "the Materials Project"}, {"formula": "CsCl", "space_group": "Pm-3m", "share_of_atoms": 0.333, "formation_energy_eV_per_atom": -2.341, "structure_is_from": "the Materials Project"}], "energy_above_that_mixture_meV_per_atom": 46}, "structure": {"cell": {"a": 4.735, "c": 20.169}, "sites": [["Cs", "2a", 0, 0, 0], ["Tl", "4e", 0, 0, 0.3358], ["Br", "4e", 0, 0, 0.1762], ["Cl", "2b", 0, 0, 0.5]], "relaxed_in": "r²SCAN+rVV10", "before_relaxation": {"source": "a calculated one, made by putting other elements into a structure from the Materials Project or the Crystallography Open Database and relaxing it with the learned potential PET-OMat", "space_group": "I4/mmm", "cell": {"a": 4.861, "c": 20.698}, "sites": [["Cs", "2a", 0, 0, 0], ["Tl", "4e", 0, 0, 0.334], ["Br", "4e", 0, 0, 0.1752], ["Cl", "2b", 0, 0, 0.5]]}}, "notes_on_the_results": {"notes": ["Through its 5 Br and 1 Cl, Tl shares edges with 8 Tl, and corners with 5 Tl (Tl–Cl/Br–Tl 172 to 180°). That count leaves out Cs.", "No moments survive from a start with parallel spins.", "The band gap is indirect, from a point near k = (0.51, 0, 0.05) to the zone-boundary point k = (0.5, 0, 0.5). At their nearest, the two edges' k-points lie 0.14 Å⁻¹ apart. The least direct gap lies at a point near k = (0.51, 0, 0.17). Here k is in the reciprocal axes of the conventional cell."], "on_the_method": {"known_error": "On compounds with a large volume per atom in our tests, it missed measured formation enthalpies by 0.06 eV per atom and volumes by 1.7% on average. Its competing phases and elements may have used any of our builds. Put on one zero, their energies agreed within 0.13 meV per atom in nine of ten, but about one magnetic run in fifty ended in another state."}}, "run_times": {"relaxation_and_ground_state": ["Our DFT code, r²SCAN+rVV10 single point, 2 runs (6 atoms): 6 s (25 k-points) and 8 s (75 k-points, spin-polarised) on 4 vCPUs (Intel Xeon).", "Our DFT code, r²SCAN+rVV10 relaxation (6 atoms, 75 k-points, 7 steps): 10 s on 4 vCPUs (Intel Xeon).", "Our DFT code, r²SCAN+rVV10 relaxation (6 atoms, 243 k-points, 2 steps): 4 s on 16 vCPUs (Intel Xeon).", "Our DFT code, r²SCAN+rVV10 single point with band energies, 3 runs (6 atoms, 75 k-points): from 9 s (bands at 22 k-points) to 11 s (bands at 50 k-points) on 4 vCPUs (Intel Xeon), summing to 30 s.", "Our DFT code, r²SCAN+rVV10+SOC single point with band energies (6 atoms, 25 k-points, bands at 11 k-points): 12 s on 4 vCPUs (Intel Xeon).", "Our DFT code, r²SCAN+rVV10+SOC single point with band energies (6 atoms, 25 k-points, with a search for the band edges over many further k-points): 10 s on 16 vCPUs (Intel Xeon).", "Together these used 8.1 vCPU-minutes."]}}